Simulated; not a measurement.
{"formula": "BiScV2O8", "space_group": "P-3m1", "property": "electronic permittivity and Born charges", "method": {"name": "HSE06 perturbation theory, with the ions held, on the structure from r²SCAN", "program": "dft", "known_error": "In our tests of HSE06 on 19 crystals without moments, the electronic permittivity was typically 2% from the measured one, and at worst 35% too low."}, "notes": ["The indices and the reflectance, at normal incidence, hold well below the gap and above the vibrations, and the polarisability is by Clausius and Mossotti's relation. A single permittivity is a mean over directions, and the single index and the reflectance follow from the mean electronic permittivity. The principal indices are listed lowest first, and the birefringence is their spread.", "Tensors have x along a and y in the plane of a and b, and a Born tensor is that of the atom at its site's listed position, with a row for each direction of the field. An element's sites are numbered in the structure's order.", "The values leave out spin–orbit coupling.", "The remaining notes are on the crystal's structure and ground state.", "With spin–orbit coupling a gap in r²SCAN is usually too narrow, so it needn't be nearer the real one than the gap without."], "caution": "Some of these results are doubtful; see the notes after them.", "values": {"electronic_permittivity": 4.06, "refractive_index": 2.01, "principal_refractive_indices": [1.919, 2.061, 2.061], "birefringence": 0.142, "reflectance_below_the_gap": 0.113, "electronic_polarisability_Å3_per_formula_unit": 21.3, "electronic_permittivity_tensor": [[4.25, 0, 0], [0, 4.25, 0], [0, 0, 3.68]], "born_charges_e": [{"site": "Bi", "mean": 4.67, "tensor": [[4.58, 0, 0], [0, 4.58, 0], [0, 0, 4.85]]}, {"site": "Sc", "mean": 4.97, "tensor": [[4.32, 0, 0], [0, 4.32, 0], [0, 0, 6.28]]}, {"site": "V", "mean": 4.16, "tensor": [[5.08, 0, 0], [0, 5.08, 0], [0, 0, 2.32]]}, {"site": "O1", "mean": -1.1, "tensor": [[-0.77, 0, 0], [0, -0.77, 0], [0, 0, -1.77]]}, {"site": "O2", "mean": -2.63, "tensor": [[-3.97, 1.82, 0.46], [1.82, -1.87, -0.27], [0.49, -0.28, -2.04]]}]}, "structure": {"cell": {"a": 5.624, "c": 6.443}, "sites": [["Bi", "1a", 0, 0, 0], ["Sc", "1b", 0, 0, 0.5], ["V", "2d", "1/3", "2/3", 0.2072], ["O", "2d", "1/3", "2/3", 0.9558], ["O", "6i", 0.1615, 0.8385, 0.2845]], "relaxed_in": "r²SCAN", "starting_structure": "a calculated one from the Alexandria database"}, "ground_state": {"method": "r²SCAN", "program": "dft", "energy_above_hull_meV_per_atom": 84, "magnetic_order": "none"}, "notes_on_the_results": {"notes": ["The structure's stability wasn't tested in HSE06. In r²SCAN a vibration at Γ is imaginary, at 64i cm⁻¹.", "The remaining notes are on the crystal's structure and ground state.", "Without spin–orbit coupling, a wide gap in r²SCAN of an oxide of Bi is typically within about 10% of the measured edge of absorption."]}, "run_times": {"this_property": ["HSE06 single point (12 atoms, 18 k-points): 12 s on 16 vCPUs (Intel Xeon).", "HSE06 DFPT permittivity and Born charges with their ground state (12 atoms, 18 k-points, further k-points of its own for the field's response): 67 s on 16 vCPUs (Intel Xeon).", "Together these used 21 vCPU-minutes."]}}